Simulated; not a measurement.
{"formula": "C12H12CoN4O4", "space_group": "C2/c", "property": "electric field gradients and quadrupole couplings", "method": {"name": "r²SCAN+rVV10", "program": "dft", "known_error": "In our tests on 74 crystals, none a known magnet or with a U, 83 quadrupole couplings lay typically 10% from the measured ones, but small ones can be far off, and in four salts with nearly degenerate d orbitals Fe's Mössbauer splittings were mostly 1.6 to 3 times too large."}, "notes": ["The gradients are for atoms at rest. Vzz is the tensor's principal value of largest size. A coupling is the size of eQVzz/h, for the isotope's tabulated quadrupole moment Q (Stone, IAEA, INDC(NDS)-0833, 2021). A site's number counts its element's sites in the structure's order.", "The gradients are those of the magnetic state, whose order, uneven filling of the orbitals or slight distortion can give a site a gradient or an asymmetry that the structure's symmetry forbids. Where it makes a site's atoms differ, the largest is given. An NQR line leaves out the hyperfine field of that order, which would split it.", "Our tests had no ²H, and no ¹⁴N in a molecule. Where water or a CH₃, NH₃ or NH₄ group turns, a measured coupling is an average, and can be far smaller.", "The remaining notes are on the crystal's structure and ground state.", "Without a U, the gap in r²SCAN+rVV10 of a compound with moments on an open d shell can be several times too narrow.", "r²SCAN+rVV10 can choose the wrong magnetic order, or give one to a crystal that really has none."], "caution": "Some of these results are doubtful; see the notes after them.", "values": {"sites": {"Co": {"Vzz_1e21_V_per_m2": 9.64, "asymmetry": 0.98, "isotope": "59Co", "quadrupole_coupling_size_MHz": 97.9, "highest_NQR_line_MHz": 18.8}, "C1": {"Vzz_1e21_V_per_m2": 3.5, "asymmetry": 0.3}, "C2": {"Vzz_1e21_V_per_m2": 3.45, "asymmetry": 0.78}, "C3": {"Vzz_1e21_V_per_m2": 2.97, "asymmetry": 0.8}, "C4": {"Vzz_1e21_V_per_m2": 2.98, "asymmetry": 0.83}, "C5": {"Vzz_1e21_V_per_m2": 1.88, "asymmetry": 0.34}, "C6": {"Vzz_1e21_V_per_m2": 1.58, "asymmetry": 0.44}, "O1": {"Vzz_1e21_V_per_m2": -11.1, "asymmetry": 0.63, "isotope": "17O", "quadrupole_coupling_size_MHz": 6.9, "highest_NQR_line_MHz": 1.94}, "O2": {"Vzz_1e21_V_per_m2": -11.2, "asymmetry": 0.66, "isotope": "17O", "quadrupole_coupling_size_MHz": 6.9, "highest_NQR_line_MHz": 1.93}, "N1": {"Vzz_1e21_V_per_m2": -7.87, "asymmetry": 0.28, "isotope": "14N", "quadrupole_coupling_size_MHz": 3.89, "highest_NQR_line_MHz": 3.19}, "N2": {"Vzz_1e21_V_per_m2": -5.57, "asymmetry": 0.3, "isotope": "14N", "quadrupole_coupling_size_MHz": 2.75, "highest_NQR_line_MHz": 2.27}, "H1": {"Vzz_1e21_V_per_m2": 3.45, "asymmetry": 0.18, "isotope": "2H", "quadrupole_coupling_size_MHz": 0.239, "highest_NQR_line_MHz": 0.19}, "H2": {"Vzz_1e21_V_per_m2": 3.37, "asymmetry": 0.19, "isotope": "2H", "quadrupole_coupling_size_MHz": 0.233, "highest_NQR_line_MHz": 0.186}, "H3": {"Vzz_1e21_V_per_m2": 2.85, "asymmetry": 0.07, "isotope": "2H", "quadrupole_coupling_size_MHz": 0.197, "highest_NQR_line_MHz": 0.151}, "H4": {"Vzz_1e21_V_per_m2": 2.81, "asymmetry": 0.06, "isotope": "2H", "quadrupole_coupling_size_MHz": 0.194, "highest_NQR_line_MHz": 0.148}, "H5": {"Vzz_1e21_V_per_m2": 2.89, "asymmetry": 0.08, "isotope": "2H", "quadrupole_coupling_size_MHz": 0.2, "highest_NQR_line_MHz": 0.154}, "H6": {"Vzz_1e21_V_per_m2": 2.92, "asymmetry": 0.08, "isotope": "2H", "quadrupole_coupling_size_MHz": 0.202, "highest_NQR_line_MHz": 0.156}}}, "structure": {"cell": {"a": 15.986, "b": 5.49, "c": 16.132, "beta": 116.48}, "sites": [["Co", "4e", 0, 0.1662, 0.25], ["C", "8f", 0.0008, 0.3328, 0.7026], ["C", "8f", 0.1549, 0.288, 0.5725], ["C", "8f", 0.1966, 0.0383, 0.3995], ["C", "8f", 0.2005, 0.3198, 0.2967], ["C", "8f", 0.2042, 0.1554, 0.655], ["C", "8f", 0.2082, 0.4489, 0.5473], ["O", "8f", 0.002, 0.1292, 0.6676], ["O", "8f", -0.0005, 0.4629, 0.3328], ["N", "8f", 0.0627, 0.2548, 0.5199], ["N", "8f", 0.1489, 0.1704, 0.3221], ["H", "8f", 0.0251, 0.1762, 0.5493], ["H", "8f", 0.0293, 0.3514, 0.4606], ["H", "8f", 0.1546, 0.0774, 0.9204], ["H", "8f", 0.1625, 0.4239, 0.2339], ["H", "8f", 0.1674, 0.0315, 0.6794], ["H", "8f", 0.1752, 0.4458, -0.016]], "relaxed_in": "r²SCAN+rVV10", "starting_structure": "a measured one from the Crystallography Open Database"}, "ground_state": {"method": "r²SCAN+rVV10", "program": "dft", "energy_above_hull_meV_per_atom": 161, "magnetic_order": "antiferromagnetic"}, "notes_on_the_results": {"notes": ["By Löwdin's projections, Co's d orbitals hold 7.26 electrons, and dxy + dx²−y² − (dxz + dyz)/2 − dz² is +0.19, with z along the axis of Vzz. These counts move charge from anions to cations, so they compare only between sites with like neighbours, and to about 0.03 electron. A positive imbalance makes Vzz more positive, but uneven p orbitals, which aren't counted, often outweigh it.", "Where the asymmetry is near 1, Vzz's sign and axis say little."]}, "run_times": {"this_property": ["r²SCAN+rVV10 single point with electric field gradients, 2 runs (132 atoms, 50 k-points, spin-polarised): 6.8 to 20 min each on 16 vCPUs (AMD EPYC).", "r²SCAN+rVV10 single point (132 atoms, 50 k-points, spin-polarised): 8.5 min on 16 vCPUs (AMD EPYC).", "Together these used 9.5 vCPU-hours."]}}